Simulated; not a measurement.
{"formula": "LaRh", "space_group": "Cmcm", "property": "surface energy and work function", "of": {"face": "(0 0 1)", "termination": "half a plane of LaRh, with LaRh at 2.07 Å beneath it as cut"}, "method": {"name": "r²SCAN on a slab", "program": "dft", "known_error": "In our r²SCAN tests, work functions were 0.2 eV too low on average and up to 0.7 (37 faces of 16 crystals), and five elements' mean surface energies within 21% of measurement; compounds' are untested."}, "notes": ["The surface stress is rough: in our test on one face of a metal, it went from 0.8 to 1.9 N/m with the mesh and the thickness.", "The cut leaves half of one plane on each side, and a face that ends in a whole plane can have very different values.", "The cut breaks 21.9 La–Rh (2.92 to 3.28 Å), 17.5 La–La (3.80 to 3.97 Å) and 4.4 Rh–Rh (2.90 Å) bonds per nm², for the two new faces together.", "The slab is bare and stoichiometric. A learned potential (PET-OMat) chose its cut and starting positions, from which r²SCAN relaxed it. A reconstruction may have been missed, and no other thickness was tried."], "structure": {"cell": {"a": 3.972, "b": 11.518, "c": 4.13}, "sites": [["La", "4c", 0, 0.1383, 0.25], ["Rh", "4c", 0, 0.4118, 0.25]], "relaxed_in": "r²SCAN", "starting_structure": "a calculated one from the Materials Project", "slab": {"atoms": 32, "thickness_A": 16.5, "surface_cell": {"a": 6.09, "b": 7.94, "gamma": 71.0}}}, "values": {"surface_energy_J_per_m2": 1.22, "work_function_eV": 3.1, "tensile_surface_stress_averaged_over_directions_N_per_m": 0.7, "outer_atoms_move_out_from_slab_middle_A": {"La": -0.27, "Rh": -0.42}}, "ground_state": {"method": "r²SCAN", "program": "dft", "energy_above_hull_meV_per_atom": 43, "magnetic_order": "none"}, "notes_on_the_results": {"notes": ["Another cut of this face gives 1.15 J/m².", "The remaining notes are on the crystal's structure and ground state.", "The crystal lies 43 meV per atom above another structure of this formula, one from Alexandria in space group P6_3/mmc."]}, "run_times": {"this_property": ["The learned potential PET-OMat, first guess at the structure, which DFT may not use (4 atoms): 7 s on 4 vCPUs (Intel Xeon).", "The learned potential PET-OMat, screening and relaxations of candidate slabs, 3 runs (at most 112 atoms): from 31 s (1 face) to 78 s (12 faces) on 16 vCPUs (Intel Xeon), summing to 2.4 min.", "r²SCAN relaxation in a fixed cell, 4 runs (cell with vacuum): from 19 s (12 atoms, 90 k-points, 4 steps) to 3.3 min (32 atoms, 30 k-points, 6 steps) on 16 vCPUs (AMD EPYC), summing to 5.3 min.", "r²SCAN single point, 5 runs: from 19 s (12 atoms, 196 k-points, cell with vacuum) to 2.2 min (32 atoms, 63 k-points, cell with vacuum) on 16 vCPUs (AMD EPYC), summing to 4.0 min.", "r²SCAN single point, 3 runs (4 atoms): from 19 s (3,136 k-points) to 39 s (2,268 k-points) on 4 vCPUs (AMD EPYC), summing to 93 s.", "Together these used 3.2 vCPU-hours.", "These runs were for 4 cuts of its faces together."]}}